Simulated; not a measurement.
{"formula": "TiF3", "space_group": "C2/c", "property": "magnetic ground state among collinear orders", "method": {"name": "r²SCAN+U (U = 1.4 eV on Ti)", "program": "dft", "known_error": "On oxides and halides with a U in our tests, it told rightly whether a magnet has a net moment or is an antiferromagnet in 158 of 184, missed measured ordered moments by 0.3 μB on average, and gave an order to 10 of 11 that really have none."}, "notes": ["The moments are spins alone, and a site's is that within a sphere whose radius is about 0.4 of its atom's shortest bond.", "In our tests on five chlorides and bromides, the gap in r²SCAN with a U was up to 1.5 eV too narrow. We have tested no fluoride, whose gap may be several eV too narrow.", "A U can give moments to a compound with one d electron that really has none, as it does the metal SrVO₃, and VO₂, whose ions really pair.", "With a U, an order of the d orbitals can distort a crystal far more than it really does."], "caution": "Some of these results are doubtful; see the notes after them.", "values": {"magnetic_order": "ferromagnetic", "kind_of_order_is_decided_in_this_method": true, "net_moment_μB_per_formula_unit": 1.0, "magnetisation_T": 0.21, "site_moments_μB": {"Ti": 0.72}, "list_of_orders": [{"order": "parallel spins", "energy_meV_per_magnetic_atom": 0}, {"order": "spins opposed in 1/6 of the Ti–Ti pairs at 3.82 Å, half at 5.22 Å and half at 5.57 Å", "energy_meV_per_magnetic_atom": 1.2}, {"order": "spins opposed in 1/3 of the Ti–Ti pairs at 3.82 Å, all at 5.22 Å and all at 5.57 Å", "energy_meV_per_magnetic_atom": 2.6}, {"order": "spins opposed in 1/3 of the Ti–Ti pairs at 3.82 Å, half at 5.22 Å and all at 5.57 Å", "energy_meV_per_magnetic_atom": 3.3}, {"order": "spins opposed in all of the Ti–Ti pairs at 3.82 Å, none at 5.22 Å and none at 5.57 Å", "energy_meV_per_magnetic_atom": 11.3}]}, "structure": {"cell": {"a": 8.956, "b": 5.312, "c": 5.487, "beta": 122.1}, "sites": [["Ti", "4c", 0.25, 0.25, 0], ["F", "4e", 0, 0.6458, 0.25], ["F", "8f", 0.2007, 0.051, 0.2444]], "relaxed_in": "r²SCAN+U (U = 1.4 eV on Ti)", "starting_structure": "a measured one from the Crystallography Open Database"}, "ground_state": {"method": "r²SCAN+U", "program": "dft", "energy_above_hull_meV_per_atom": 0}, "notes_on_the_results": {"notes": ["By their coarse meshes of k-points, the list's energies can be several meV off.", "The crystal's relaxation began in space group R-3c with 8 atoms in the primitive cell, and didn't keep that symmetry.", "The pairs that F bridges at over 140° are Ti–F–Ti at 3.82 Å (148 to 150°).", "This is the lowest state found from 14 collinear starts. The list's distances and energies, per Ti, are from rougher runs with fewer k-points, on the structure relaxed from parallel spins. With the two compared states relaxed and with the full k-points, the best other state of short period lies 3.0 meV per Ti higher. An order that turns over less often, as with two layers up and two down, lies closer to parallel spins, at +1.6 meV per Ti with the full k-points, but isn't counted as the best other state. The list leaves out further states, from +4.7 up.", "The electrons with a U may settle in several states, and this is the lowest that a search found in this cell. The orbitals with a U have less symmetry than the starting structure, and the atoms were free to follow. A run that starts from free atoms' orbitals, with high parallel spins, ends instead in a metal. Before DFT's relaxation, which may have begun from a structure that a learned potential had relaxed, that lies 85 meV per atom above the lowest state that a search of the orbitals finds."]}}